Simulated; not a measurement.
{"material": "amorphous SiO₂/largely crystalline HfO₂ with an oxide layer of 75% Y and 25% B", "family": "dipole layers between amorphous silica and largely crystalline hafnia", "design": {"dopant": "Y", "codopant": "B", "share": 25}, "added_cations_1e14_per_cm2": {"B": 1.81, "Y": 5.44}, "method": "Learned potentials made this structure. NEP89 quenched the two films, and PET-MAD relaxed them, and then, with every mass set to 25 u, melted the middle of the stack at 5000 K, held it at 3200 K for 4.5 ps, cooled it to 1400 K in 9 ps and then to 100 K, and relaxed it. r²SCAN at 500 eV (PAW, Γ point, dipole correction) then relaxed it for up to 12 steps, towards 0.12 eV/Å. Atoms tagged 0 stayed where the potentials put them, and those tagged 2 moved as one body. The undoped stacks' and crystalline oxides' values were calculated beforehand in the DFT code, with the same PAW files. A threshold shift is the vacuum step of a blank, which is the same stack with a layer of HfO₂, less this stack's.", "check_against_measurements": "This method missed its check: for six elements, differences between mean shifts were 0.32 V off, where 0.25 was allowed and predicting no change gives 0.44. That supports a large change's direction, and not its size. The other quantities are unchecked. No measured shift was compared for B. Measured with Y alone, in other stacks: −0.14 V for 0.1 nm of its oxide, and −0.22 V for 0.7 nm (Zheng et al., IEEE Transactions on Electron Devices, 2022).", "limits": "There is no silicon channel, gate metal or fixed charge, and the layer was put at the interface by hand. The potentials have no explicit long-range electrostatics. PET-MAD's energies favour large dipoles more than r²SCAN's do, so it probably exaggerates differences between layers. The slab's free faces can set its gap. The melt's height is fixed by an assumed volume for each oxide, which the added thickness mostly repeats.", "note": "This is one small glass. Its step scatters from glass to glass by 0.6 to 1.2 V, depending on the layer, so only the mean of many is a prediction. A state's shares are as the DFT code divides it among the atoms, and another division would give other shares.", "zero_of_the_shifts": "The blank only adds HfO₂ to HfO₂, which should shift nothing, yet its vacuum step lies 0.26 ± 0.05 V from that of the stack with no layer, for an unknown cause. So the zero of these shifts is unsure by about that much, and those from the blank were mostly more negative than the measured ones.", "threshold_shift_of_all_cells_V": {"mean": -0.289, "standard_error": 0.069, "cells": 127, "mean_from_the_stack_with_no_layer": -0.021}, "r2SCAN": {"vacuum_step_hafnia_less_silica_eV": -0.713, "slab_gap_eV": 4.209, "highest_filled_state_shares": {"Si": 0.0, "O": 0.96, "Hf": 0.04, "Y": 0.0, "B": 0.0}, "lowest_empty_state_shares": {"Si": 0.0, "O": 0.43, "Hf": 0.48, "Y": 0.08, "B": 0.01}, "threshold_shift_V": -1.065, "largest_force_left_eV_per_angstrom": 0.084, "dopants": {"B": {"effective_coordination_number": 2.96, "oxygen_bond_angstrom": 1.371, "share_of_its_oxygens_on_Si": 0.0, "share_of_its_oxygens_on_Hf": 0.67}, "Y": {"effective_coordination_number": 5.11, "oxygen_bond_angstrom": 2.268, "share_of_its_oxygens_on_Si": 0.21, "share_of_its_oxygens_on_Hf": 0.79}}, "Si_O_Si_bridges": 45, "oxygens_on_one_Si": 6, "O_O_bonds": 0}, "structure_from_the_learned_potentials": {"cell_angstrom": [10.5, 10.5, 29.0], "elements": "Si O O Si O O O O O O O O O O Si O O O O Si O Si O Si O O O Si O O Si O Si Si O O O O O Si O O Si Si Si Si Si O O O O O O Si Si O O O Si Si Si Si O O O O O O Si Si O O O O O Hf O O Hf Hf O O O Hf Hf O Hf O Hf O O Hf O O O O O O O O O O Hf Hf O Hf O Hf Hf Hf O O Hf O O O O O O O O Hf O O O O O O Hf O O Hf O Hf Hf O Hf O Hf Hf Hf O O O O Y Y O O O Y O Y O Y O O O O Y B B O O", "tags": "01100000110010110111111101010010011001101110101111100110110000110000011012222112121222122211122222122121112111112111221112112121122211112221212211111111111111111111", "positions_angstrom": [[5.218, 5.362, 7.993], [1.356, 6.275, 11.472], [8.077, 3.958, 9.207], [4.324, 3.213, 6.104], [1.137, 1.319, 5.92], [6.629, 0.207, 6.123], [0.399, 10.289, 8.074], [4.559, 6.758, 7.434], [2.054, 5.181, 9.152], [4.696, 2.282, 12.302], [2.836, 3.386, 5.462], [2.194, 7.564, 6.65], [0.935, 8.506, 10.017], [7.838, 1.337, 8.24], [1.976, 3.514, 9.277], [9.865, 5.888, 9.977], [4.456, 1.588, 6.233], [8.854, 9.062, 9.486], [6.112, 8.709, 9.692], [8.81, 1.403, 12.067], [5.252, 5.391, 9.607], [4.717, 9.571, 9.376], [4.184, 10.186, 10.755], [6.153, 2.692, 11.687], [0.028, 6.51, 5.502], [8.828, 10.301, 12.08], [10.154, 7.907, 7.655], [1.339, 7.9, 11.483], [5.563, 3.87, 5.228], [4.366, 4.037, 7.527], [3.326, 3.151, 11.851], [4.326, 9.26, 6.282], [7.028, 4.199, 5.93], [8.71, 5.428, 8.93], [0.111, 8.362, 12.444], [3.38, 8.829, 8.646], [7.637, 2.713, 6.138], [7.937, 7.963, 11.603], [4.897, 9.721, 13.243], [1.472, 2.885, 6.199], [5.467, 6.751, 11.986], [7.674, 6.673, 9.18], [7.605, 8.107, 9.957], [0.607, 7.782, 6.332], [0.837, 5.322, 10.278], [0.201, 0.11, 6.453], [9.066, 8.784, 12.52], [6.364, 4.286, 11.762], [0.172, 0.02, 15.317], [9.988, 1.948, 12.946], [2.431, 0.276, 12.738], [1.792, 2.91, 7.79], [9.182, 0.542, 6.142], [5.215, 5.38, 11.253], [7.812, 2.382, 9.459], [9.522, 5.233, 7.551], [6.343, 2.229, 10.155], [3.016, 2.736, 10.274], [10.381, 8.952, 8.887], [7.81, 1.194, 6.638], [5.103, 0.162, 6.674], [3.623, 8.076, 7.221], [0.678, 3.682, 10.326], [8.895, 1.896, 10.544], [5.194, 0.178, 8.282], [0.514, 9.245, 5.618], [6.644, 5.122, 7.225], [0.252, 3.848, 5.726], [9.777, 5.136, 5.964], [3.599, 9.785, 12.235], [3.812, 4.699, 11.75], [8.309, 4.967, 5.242], [0.963, 1.478, 19.266], [5.419, 8.457, 21.947], [5.42, 5.738, 21.763], [1.922, 6.993, 23.344], [1.921, 5.739, 21.763], [6.31, 6.642, 15.333], [8.311, 5.452, 18.697], [5.417, 1.737, 23.336], [7.28, 9.683, 20.08], [3.667, 0.444, 23.701], [2.462, 1.65, 15.395], [7.168, 9.575, 22.233], [0.169, 4.33, 22.25], [1.916, 3.212, 21.954], [1.161, 1.274, 13.895], [7.166, 2.885, 23.77], [8.916, 1.738, 23.339], [8.919, 3.216, 21.958], [9.55, 1.993, 17.561], [0.958, 1.518, 16.939], [7.379, 7.258, 18.296], [7.168, 8.139, 23.766], [1.912, 0.489, 21.749], [8.923, 5.744, 21.769], [8.916, 0.49, 21.75], [1.921, 8.46, 21.946], [9.743, 6.82, 19.477], [0.167, 2.884, 23.772], [5.417, 0.487, 21.749], [1.803, 8.099, 19.088], [3.669, 4.327, 22.243], [1.85, 10.108, 19.531], [0.583, 4.354, 20.071], [5.352, 3.39, 19.425], [3.67, 8.141, 23.765], [2.131, 3.103, 19.442], [8.842, 8.644, 18.952], [8.79, 9.798, 15.809], [7.446, 4.66, 17.103], [3.62, 4.347, 20.125], [5.42, 6.991, 23.345], [4.645, 6.528, 17.277], [3.805, 5.368, 15.419], [7.166, 4.404, 19.963], [7.166, 0.443, 23.705], [3.672, 5.696, 23.718], [1.956, 3.232, 17.495], [8.032, 1.066, 15.218], [1.803, 10.228, 17.548], [3.67, 9.576, 22.229], [6.649, 1.785, 19.321], [0.767, 5.588, 15.713], [7.17, 5.696, 23.723], [4.949, 3.748, 17.607], [8.92, 8.462, 21.955], [5.254, 9.585, 17.932], [5.984, 8.034, 16.992], [5.419, 3.212, 21.951], [0.177, 5.697, 23.726], [1.916, 1.737, 23.337], [8.327, 10.206, 17.799], [5.406, 0.161, 19.556], [5.72, 4.737, 16.079], [3.953, 1.812, 19.481], [0.171, 9.578, 22.231], [0.164, 0.443, 23.706], [8.922, 6.994, 23.351], [1.136, 6.364, 19.815], [7.169, 4.33, 22.248], [2.784, 8.366, 12.004], [3.667, 2.885, 23.766], [0.174, 8.14, 23.765], [7.242, 1.831, 12.597], [8.69, 3.089, 15.941], [6.289, 7.912, 13.587], [9.742, 8.33, 17.059], [3.698, 9.703, 20.18], [0.256, 2.759, 15.304], [2.147, 3.944, 15.197], [9.851, 4.802, 17.497], [6.024, 1.002, 14.559], [2.227, 3.04, 13.028], [8.793, 1.204, 19.464], [6.602, 9.346, 15.528], [6.302, 3.148, 15.063], [10.34, 9.671, 20.007], [1.43, 5.946, 17.89], [1.435, 8.128, 16.87], [3.82, 6.563, 16.144], [0.479, 5.392, 17.015], [8.534, 8.582, 14.024], [3.258, 7.714, 15.771]]}, "structure_after_r2SCAN": {"cell_angstrom": [10.5, 10.5, 29.0], "elements": "Si O O Si O O O O O O O O O O Si O O O O Si O Si O Si O O O Si O O Si O Si Si O O O O O Si O O Si Si Si Si Si O O O O O O Si Si O O O Si Si Si Si O O O O O O Si Si O O O O O Hf O O Hf Hf O O O Hf Hf O Hf O Hf O O Hf O O O O O O O O O O Hf Hf O Hf O Hf Hf Hf O O Hf O O O O O O O O Hf O O O O O O Hf O O Hf O Hf Hf O Hf O Hf Hf Hf O O O O Y Y O O O Y O Y O Y O O O O Y B B O O", "tags": "01100000110010110111111101010010011001101110101111100110110000110000011012222112121222122211122222122121112111112111221112112121122211112221212211111111111111111111", "positions_angstrom": [[5.218, 5.362, 7.993], [1.313, 6.277, 11.467], [8.055, 3.969, 9.196], [4.324, 3.213, 6.104], [1.137, 1.319, 5.92], [6.629, 0.207, 6.123], [0.399, 10.289, 8.074], [4.559, 6.758, 7.434], [2.013, 5.2, 9.138], [4.631, 2.289, 12.259], [2.836, 3.386, 5.462], [2.194, 7.564, 6.65], [0.932, 8.498, 10.005], [7.838, 1.337, 8.24], [1.943, 3.534, 9.265], [9.825, 5.899, 9.974], [4.456, 1.588, 6.233], [8.849, 9.072, 9.463], [6.108, 8.721, 9.678], [8.712, 1.381, 12.031], [5.251, 5.382, 9.595], [4.71, 9.573, 9.368], [4.16, 10.202, 10.729], [6.087, 2.706, 11.646], [0.028, 6.51, 5.502], [8.724, 10.279, 12.067], [10.154, 7.907, 7.655], [1.309, 7.9, 11.479], [5.563, 3.87, 5.228], [4.366, 4.037, 7.527], [3.276, 3.169, 11.809], [4.326, 9.26, 6.282], [7.028, 4.199, 5.93], [8.686, 5.435, 8.913], [0.077, 8.389, 12.421], [3.38, 8.829, 8.646], [7.637, 2.713, 6.138], [7.932, 7.923, 11.541], [4.806, 9.776, 13.211], [1.472, 2.885, 6.199], [5.421, 6.783, 11.911], [7.657, 6.691, 9.115], [7.599, 8.112, 9.912], [0.607, 7.782, 6.332], [0.797, 5.33, 10.268], [0.201, 0.11, 6.453], [9.018, 8.761, 12.482], [6.321, 4.296, 11.762], [0.043, 0.012, 15.165], [9.894, 1.964, 12.868], [2.346, 0.298, 12.645], [1.792, 2.91, 7.79], [9.182, 0.542, 6.142], [5.182, 5.388, 11.233], [7.764, 2.397, 9.441], [9.522, 5.233, 7.551], [6.278, 2.277, 10.102], [2.991, 2.751, 10.234], [10.381, 8.952, 8.887], [7.81, 1.194, 6.638], [5.103, 0.162, 6.674], [3.623, 8.076, 7.221], [0.64, 3.69, 10.301], [8.83, 1.87, 10.512], [5.194, 0.178, 8.282], [0.514, 9.245, 5.618], [6.644, 5.122, 7.225], [0.252, 3.848, 5.726], [9.777, 5.136, 5.964], [3.53, 9.813, 12.189], [3.775, 4.712, 11.712], [8.309, 4.967, 5.242], [0.729, 1.569, 19.054], [5.166, 8.585, 21.695], [5.168, 5.866, 21.511], [1.67, 7.12, 23.092], [1.669, 5.867, 21.511], [6.144, 6.717, 15.209], [8.135, 5.534, 18.529], [5.164, 1.865, 23.084], [7.03, 9.813, 19.843], [3.415, 0.572, 23.449], [2.298, 1.722, 15.305], [6.916, 9.703, 21.981], [-0.083, 4.458, 21.998], [1.664, 3.34, 21.702], [1.061, 1.293, 13.801], [6.913, 3.012, 23.518], [8.663, 1.865, 23.087], [8.666, 3.343, 21.706], [9.318, 2.156, 17.394], [0.743, 1.646, 16.812], [7.173, 7.327, 18.172], [6.916, 8.267, 23.514], [1.66, 0.616, 21.497], [8.67, 5.871, 21.517], [8.663, 0.618, 21.498], [1.668, 8.587, 21.694], [9.576, 6.923, 19.268], [-0.086, 3.012, 23.52], [5.165, 0.614, 21.497], [1.58, 8.222, 18.818], [3.416, 4.455, 21.991], [1.619, 10.194, 19.319], [0.318, 4.476, 19.808], [5.103, 3.508, 19.191], [3.418, 8.268, 23.513], [1.886, 3.193, 19.28], [8.638, 8.736, 18.793], [8.619, 9.867, 15.672], [7.198, 4.716, 16.977], [3.361, 4.494, 19.871], [5.167, 7.119, 23.093], [4.385, 6.673, 17.064], [3.635, 5.472, 15.187], [6.923, 4.49, 19.752], [6.913, 0.57, 23.454], [3.42, 5.824, 23.466], [1.722, 3.36, 17.341], [7.886, 1.15, 15.093], [1.645, 10.369, 17.354], [3.417, 9.703, 21.977], [6.383, 1.898, 19.039], [0.525, 5.624, 15.379], [6.917, 5.824, 23.471], [4.65, 3.833, 17.371], [8.667, 8.59, 21.703], [5.058, 9.694, 17.688], [5.802, 8.088, 16.853], [5.167, 3.339, 21.699], [-0.076, 5.824, 23.474], [1.663, 1.865, 23.085], [8.173, 10.316, 17.631], [5.161, 0.274, 19.312], [5.52, 4.794, 15.895], [3.708, 1.94, 19.289], [-0.082, 9.705, 21.979], [-0.088, 0.57, 23.454], [8.669, 7.122, 23.099], [0.973, 6.465, 19.505], [6.916, 4.457, 21.996], [2.752, 8.374, 11.989], [3.414, 3.013, 23.514], [-0.079, 8.268, 23.513], [7.156, 1.819, 12.53], [8.524, 3.222, 15.742], [6.216, 7.978, 13.493], [9.535, 8.406, 16.909], [3.471, 9.804, 19.932], [0.095, 2.801, 15.155], [1.986, 4.02, 15.075], [9.605, 4.978, 17.2], [5.861, 1.041, 14.494], [2.145, 3.062, 12.942], [8.515, 1.326, 19.252], [6.5, 9.394, 15.398], [6.105, 3.221, 14.881], [10.118, 9.772, 19.804], [1.185, 6.119, 17.548], [1.23, 8.34, 16.576], [3.607, 6.678, 15.894], [0.235, 5.546, 16.691], [8.457, 8.536, 13.965], [3.019, 7.803, 15.482]]}, "run_times": ["melt and quench of 2 cells with the learned potential PET-MAD, 64 runs (164 atoms): 1,966 to 5,581 s each on 4 vCPUs (AMD EPYC, Intel Xeon).", "r²SCAN relaxation, 127 runs (164 atoms): 121 to 955 s each on 16 vCPUs (AMD EPYC, Intel Xeon).", "HSE06 single point, 4 runs (164 atoms): 541 to 671 s each on 16 vCPUs (AMD EPYC)."]}